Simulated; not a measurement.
{"formula": "MnB4O7", "space_group": "Cmcm", "property": "altermagnetism and spin splitting", "method": {"name": "r²SCAN+U (U = 1.7 eV on Mn)", "program": "dft", "known_error": "Its classing of a given order agreed with a second analysis for all 137 antiferromagnets in our tests, so it is as sure as the calculated order and structure."}, "notes": ["These values belong to the calculated collinear order, which may well not be the real one, and another order would have others.", "In the calculated order, spins are opposed in half of the Mn–Mn pairs at 3.93 Å and in half at 4.51 Å. The real crystal's pattern can be another.", "The remaining notes are on the crystal's structure and ground state.", "A real form can lie above another if it is made at high pressure or temperature. DFT can also misrank two forms, as r²SCAN puts rutile above anatase, and hcp Co above bcc.", "In our tests on oxides of divalent Mn or Ni, the gap in r²SCAN with a U was mostly too narrow, by up to 1.8 eV.", "r²SCAN+U can choose the wrong magnetic order, or give one to a crystal that really has none."], "structure": {"cell": {"a": 10.888, "b": 6.65, "c": 5.191}, "sites": [["Mn", "4c", 0, 0.2223, 0.25], ["B", "8e", 0.293, 0, 0], ["B", "8g", 0.1194, 0.7966, 0.25], ["O", "4c", 0, 0.9015, 0.25], ["O", "8g", 0.2156, 0.9737, 0.25], ["O", "16h", 0.1331, 0.3222, 0.5234]], "relaxed_in": "r²SCAN+U (U = 1.7 eV on Mn)", "starting_structure": "a calculated one from the Materials Project"}, "values": {"is_altermagnet": false, "largest_spin_moment_within_a_sphere_μB": 4.23}, "ground_state": {"method": "r²SCAN+U", "program": "dft", "energy_above_hull_meV_per_atom": 31, "magnetic_order": "antiferromagnetic"}, "notes_on_the_results": {"notes": ["It isn't an altermagnet, since a translation takes one spin's atoms to the other's, which makes the two spins' bands the same at every k-point. None of the orders that were searched is one.", "The remaining notes are on the crystal's structure and ground state.", "The crystal lies 31 meV per atom above another structure of this formula, one from the Materials Project in space group Pbca."]}}